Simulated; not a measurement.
{"film": "amorphous In–Zn oxide (In:Zn = 1:2)", "defect": "one H in an oxygen vacancy", "method": "Plane-wave PAW DFT in VASP 6.6.1, with the potentials In_d, Ga_d_GW, Zn, O and H, at 450 eV, in a periodic amorphous cell of about 72 metal atoms, made self-consistent at the one k-point (¼, ¼, ¼). Each run begins with a rough one in PBEsol, which in a charged cell gives a BRMIX warning, as it starts from neutral atoms. Every run is a single point at a structure that r²SCAN relaxed in our DFT code, in a cell that a learned potential had quenched. A defect's structure is a minimum from a search about one site. It needn't be the lowest there, nor its charge the stable one. The cell has one defect for about 100 O, and a uniform background cancels any charge. Its O are matched to the perfect film's by the least movement, which also names any vacant site, and a distance from the defect is from the nearest of that site and its H. r²SCAN and LAK are meta-GGAs, and HSE06 is a screened hybrid. A shift is a core electron's binding energy, as XPS sees it, less its element's mean in the perfect cell. An initial-state shift has no hole, and is that of the depth of r²SCAN's 1s level, for the metals too. A shift with the hole comes from the cost in total energy of taking an electron from one atom's O 1s, In 3d, Ga 2p or Zn 2p shell and out of the cell, while the valence electrons relax, without spin, and the atoms and the other core electrons are held. That cost less the 1s level's depth is set against its mean over eight O, or two atoms of that metal, drawn at random from the perfect cell, and the difference is added to the initial-state shift. A defect's cell is aligned with the perfect one on the levels of the half of the atoms that lie furthest from the defect. The atoms described are any hydroxyl's O, the nearest metal to any H on metal and, where electrons are trapped, the nearby metal or pair of metals whose spheres gain most s electrons in r²SCAN. Beside an H, those must also match the metals that hold the electrons in our DFT code. If that leaves no O or no metal, the most changed one is added, which is that within 4 Å whose 1s level the defect moves most, up or down. In, Ga and Zn count as bonded to O within 2.65, 2.35 and 2.5 Å, and to H within 2.45, 2.2 and 2.25, and H to O within 1.3.", "film's_making": "The film is modelled by 7 cubic, periodic and stoichiometric cells of 156 atoms, with no surface and no hydrogen of their own. A learned potential cooled each from a melt, at 10 K/ps from 1,900 to 700 K, at no pressure. 1 more of this film's cells was dropped for beginning to crystallise. r²SCAN relaxed the cells to zero pressure, though a cube keeps a shear stress of about 1 GPa, and aged them: it put a vacancy (neutral, and +2) or a proton at each O, or a hydride beside each metal atom, relaxed, undid that and relaxed again, and kept any form that was over 0.04 eV lower with no O–O or metal–metal bond. A wider search can still find lower ones. A sputtered or ALD film isn't made so, and its structure may differ.", "known_errors": "An initial-state shift can have the wrong sign beside a defect: in our first 450 or so defects, r²SCAN's hole added 0.4 to 1.0 eV at a hydroxyl, and took 0.3 to 1.0 eV from a metal with trapped electrons, 0.2 ± 0.1 from a hydride's metal and 0.1 ± 0.2 from an O beside a vacancy. Beside a charged defect that was alone, with no free carriers, the shifts would be roughly 0.2 eV higher for each positive charge and lower for each negative one, which can be 100% of them, and that isn't added. The few drawn atoms leave the zero of the shifts with a hole unsure by about 0.04 eV, or 8% of a shift of 0.5 eV. In five defects' cells, a cutoff of 600 eV or four k-points moved r²SCAN's shifts by at most 0.01 eV, or 2% of their mean size. Between gases, such shifts were within about 5% of those of PySCF with all electrons, though each metal had only two or three gases. No larger cell was tried, and no second code has repeated a film.", "lab_check": "Against hydroxyls' measured O 1s shifts in eight crystalline hydroxides and oxyhydroxides, r²SCAN's were 14% (0.16 eV) off on average, mostly too small, which passes our bar of 25%. LAK's and HSE06's were 12% off. In amorphous InGaZnO₄, ZnGa₂O₄ and ZnAl₂O₄, seven separations of O 1s from a metal's line, less the same in that metal's own oxide, were 92% (0.23 eV) off in r²SCAN, which misses that bar, though the sources themselves scatter by 0.1 to 0.3 eV. The shifts of metal–metal bonds in GaSe and InSe had the right sign and were 33% too small, but are too few for a test. No shift at a vacancy or a hydride was checked.", "series": "XPS shifts: single H atoms in oxygen vacancies in amorphous In–Zn oxide (In:Zn = 1:2)", "cell": {"name": "cell 5, site 127", "atoms_with_no_defect": "In24 Zn48 O84", "side_Å": 12.48, "film's_density_g/cm³": 6.17}, "charge": "−1", "hydrogen_is": "H on metal", "metals_about_the_vacant_site_in_the_perfect_film": "Zn4", "atoms_within_4_Å_of_the_defect_or_described_below,_by_their_numbers_in_this_cell,_xyz_in_Å": "the vacant site: -0.20 -0.51 0.40; H 155: 0.00 0.00 0.00; Zn 69: 0.98 1.27 0.29; Zn 28: -1.33 0.34 -0.98; Zn 34: -0.73 -1.07 2.06; Zn 67: -0.11 -2.15 -0.45; O 129: -1.46 -1.50 -1.83; O 91: 1.78 -1.77 -1.10; O 97: -0.76 0.71 2.82; O 143: -0.18 2.73 0.76; O 123: 2.11 1.42 -1.29; Zn 60: -2.41 -2.31 0.80; O 102: -2.72 1.31 -0.12; O 151: 2.10 1.06 1.93; O 94: -0.92 1.23 -2.69; O 110: 0.05 -2.69 2.93; Zn 61: 2.88 -0.72 1.85; Zn 66: 3.24 -0.19 -1.10; O 93: 0.52 -3.98 0.15; In 10: -1.99 2.26 1.89; O 106: -2.63 -1.90 2.69; In 6: 0.99 1.97 -3.06; Zn 57: 0.87 1.83 3.29; O 107: 2.81 -2.64 1.85", "about_this_form": ["A wider search in r²SCAN has since found a lower form at this site and charge.", "In r²SCAN this form's highest filled level lies over the conduction edge or within 0.3 eV of it, so in a larger cell the band may take its electrons.", "Its H is bonded as at charge +1, and metals nearby trap the two further electrons. Except in Ga-rich films with no In, such forms nearly always lie over their site's form at +1 in HSE06, even with the Fermi level at the conduction edge."], "atoms": [{"line": "O 1s of atom 97", "is": "the most changed O within 4 Å", "neighbours_(and_how_many_O_each_metal_has)": "Zn at 1.94 Å (3 O), Zn at 2.03 Å (4 O), In at 2.19 Å (6 O), In at 2.28 Å (6 O)", "from_the_defect_Å": 2.77, "in_the_perfect_film": "Zn at 1.99 Å (4 O), Zn at 2.00 Å (4 O), In at 2.16 Å (6 O), In at 2.22 Å (6 O)", "moved_from_there_Å": 0.15, "initial-state_shift_in_r²SCAN_eV": 0.31, "of_which_the_change_from_the_perfect_film_eV": 0.27, "shift_with_the_hole_eV": {"r²SCAN": 0.23, "LAK": 0.22, "HSE06": 0.23}}, {"line": "Zn 2p of atom 69", "is": "the nearest metal to an H on metal", "neighbours": "O at 1.92, 1.95 and 1.99 Å; H at 1.63 Å; nearest metal Zn at 2.80 Å", "from_the_defect_Å": 1.63, "in_the_perfect_film": "O at 1.95, 1.96, 1.96 and 2.01 Å; nearest metal Zn at 2.86 Å", "moved_from_there_Å": 0.22, "initial-state_shift_in_r²SCAN_eV": 0.56, "of_which_the_change_from_the_perfect_film_eV": 0.64, "shift_with_the_hole_eV": {"r²SCAN": 0.11, "LAK": 0.05, "HSE06": 0.06}}, {"line": "Zn 2p of atom 60", "is": "a metal with a share of the trapped electrons", "neighbours": "O at 1.88 and 1.95 Å; nearest metal Zn at 2.44 Å", "from_the_defect_Å": 2.88, "in_the_perfect_film": "O at 1.99, 2.04, 2.08, 2.18 and 2.18 Å; nearest metal Zn at 2.56 Å", "moved_from_there_Å": 2.25, "s_electrons_gained_in_r²SCAN": 0.19, "initial-state_shift_in_r²SCAN_eV": 1.11, "of_which_the_change_from_the_perfect_film_eV": 1.25, "shift_with_the_hole_eV": {"r²SCAN": 0.14, "LAK": 0.06, "HSE06": 0.06}}, {"line": "Zn 2p of atom 34", "is": "a metal with a share of the trapped electrons", "neighbours": "O at 1.94, 1.99 and 2.17 Å; nearest metal Zn at 2.44 Å", "from_the_defect_Å": 1.83, "in_the_perfect_film": "O at 1.92, 1.99, 2.04 and 2.04 Å; nearest metal In at 2.82 Å", "moved_from_there_Å": 0.25, "s_electrons_gained_in_r²SCAN": 0.06, "initial-state_shift_in_r²SCAN_eV": 0.98, "of_which_the_change_from_the_perfect_film_eV": 0.92, "shift_with_the_hole_eV": {"r²SCAN": 0.24, "LAK": 0.17, "HSE06": 0.17}}], "other_atoms_within_4_Å": {"columns": "the atom (and its neighbours), its distance from the defect in Å, its initial-state shift in r²SCAN, and the change in that from the perfect film, in eV", "rows": ["Zn 28 (3 O and 1 H, was 4 O) 1.69 0.73 0.61", "Zn 67 (3 O and 1 H, was 4 O) 1.85 0.72 0.84", "O 129 (In2Zn2) 2.74 0.09 0.05", "O 91 (InZn3) 2.74 -0.14 0.18", "O 143 (InZn3) 2.84 -0.07 -0.01", "O 123 (In2Zn2) 2.85 0.22 0.05", "O 102 (InZn3) 3.02 0.35 0.10", "O 151 (Zn4) 3.04 0.67 0.08", "O 94 (In3Zn) 3.10 0.39 0.07", "O 110 (In2Zn2) 3.35 0.11 0.03", "Zn 61 (4 O) 3.42 0.22 -0.03", "Zn 66 (4 O) 3.42 -0.14 0.08", "O 93 (InZn3) 3.55 0.14 -0.07", "In 10 (6 O) 3.56 0.10 0.04", "O 106 (InZn3) 3.62 -0.11 0.00", "In 6 (5 O) 3.77 0.19 0.03", "Zn 57 (4 O) 3.86 0.46 0.09", "O 107 (In3Zn) 3.96 -0.17 -0.10"]}, "initial-state_shifts_in_r²SCAN_of_the_cell's_83_O": {"mean_change_from_the_perfect_film_of_the_12_within_4_Å_eV": 0.06, "greatest_eV": {"here": 0.77, "at_the_same_sites_in_the_perfect_film": 0.74}, "number_over_+0.8_eV": {"here": 0, "at_the_same_sites_in_the_perfect_film": 0}}, "rough_addition_to_the_shifts_beside_the_defect_if_it_were_alone,_with_no_background_or_free_carriers,_as_a_point_charge_in_the_film's_calculated_static_permittivity_eV": -0.19, "mean_seconds_for_one_hole_on_16_vCPUs,_with_the_last_two_starting_from_r²SCAN's_orbitals": {"the start in PBEsol": 194, "r²SCAN": 334, "LAK": 446, "HSE06": 1945}, "run_times": ["r²SCAN ground state, with core levels and field gradients, in VASP, 2 runs (156 atoms): 573 to 664 s each on 16 vCPUs (AMD EPYC).", "single points with a core hole in r²SCAN, then LAK, then HSE06, in VASP, 4 runs (156 atoms): 2,184 to 3,981 s each on 16 vCPUs (AMD EPYC, Intel Xeon).", "LAK ground state, with core levels and field gradients, in VASP (156 atoms): 538 s on 16 vCPUs (Intel Xeon).", "HSE06 ground state, with core levels and field gradients, in VASP (156 atoms): 2,797 s on 16 vCPUs (AMD EPYC)."]}